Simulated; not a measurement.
{"formula": "Mn2P4O13", "space_group": "C222_1", "property": "altermagnetism and spin splitting", "method": {"name": "r²SCAN+U (U = 1.7 eV on Mn)", "program": "dft", "known_error": "Its classing of a given order agreed with a second analysis for all 137 antiferromagnets in our tests, so it is as sure as the calculated order and structure."}, "notes": ["The remaining notes are on the crystal's structure and ground state.", "In our tests on oxides, the gap in r²SCAN with a U missed measured ones by 0.5 eV on average, and was about as often too wide as too narrow.", "r²SCAN+U can choose the wrong magnetic order, or give one to a crystal that really has none."], "caution": "The crystal's structure or ground state is in some doubt; see the notes after the results.", "values": {"is_altermagnet": false, "largest_spin_moment_within_a_sphere_μB": 3.31, "best_other_order_less_best_altermagnet_meV_per_magnetic_atom": -0.8}, "structure": {"cell": {"a": 6.969, "b": 15.646, "c": 8.225}, "sites": [["Mn", "8c", 0.219, 0.1458, 0.127], ["P", "8c", 0.2238, 0.4399, 0.2773], ["P", "8c", 0.2124, 0.3403, 0.9861], ["O", "4b", 0, 0.4401, 0.25], ["O", "8c", 0.0225, 0.3657, 0.9191], ["O", "8c", 0.1359, 0.1643, 0.3516], ["O", "8c", 0.2046, 0.0823, 0.601], ["O", "8c", 0.2082, 0.0267, 0.1756], ["O", "8c", 0.2125, 0.1291, 0.8917], ["O", "8c", 0.2178, 0.2645, 0.1004]], "relaxed_in": "r²SCAN+U (U = 1.7 eV on Mn)", "starting_structure": "a calculated one from the Materials Project"}, "ground_state": {"method": "r²SCAN+U", "program": "dft", "energy_above_hull_meV_per_atom": 40, "magnetic_order": "antiferromagnetic"}, "notes_on_the_results": {"notes": ["In the calculated order, spins are opposed in all of the Mn–Mn pairs at 3.66 Å and in all at 4.41 Å. The real crystal's pattern can be another.", "It isn't an altermagnet, since a translation takes one spin's atoms to the other's, which makes the two spins' bands the same at every k-point. Of the orders that were searched, the best altermagnet lies 0.8 meV per Mn higher. That compares the best order of each sort on the structure and k-points of the search's rougher runs, and so leaves out what each gains by relaxing.", "The remaining notes are on the crystal's structure and ground state.", "Another structure of this formula, one from the Materials Project in space group P2_1/c, lies 30 meV per atom below the crystal."]}}